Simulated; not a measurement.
{"formula": "Fr2HgPdCl6", "space_group": "I4/mmm", "property": "spin–orbit splittings at the band edges", "method": {"name": "r²SCAN with spin–orbit coupling", "program": "dft", "known_error": "In our tests on 11 semiconductors with no atom heavier than tellurium, r²SCAN's split-off energies were typically 5% under the measured ones (in Carrier and Wei, arXiv:cond-mat/0403409), while its gaps are usually too narrow, and its spin splittings have had only one test against measurement (Sakano et al., arXiv:1205.3005)."}, "notes": ["The bands, and so the gap, were made self-consistent with spin–orbit coupling, with no atom moved.", "The crystal has an inversion, which with time reversal keeps every level twofold, so no band's spins are split.", "Coordinates of k are in the reciprocal axes of the conventional cell.", "The remaining notes are on the crystal's structure and ground state.", "Nearly all the compounds of Fr from which the hull is built are copies of like elements' compounds, so a missing competing phase is likelier than usual.", "In our tests on compounds of Rh, Ir, Pd, Pt or Au with oxygen or a halogen, the gap in r²SCAN+rVV10 was typically 30 to 50% narrower than HSE06's, which may itself be too wide."], "structure": {"cell": {"a": 7.44, "c": 10.671}, "sites": [["Fr", "4d", 0, 0.5, 0.25], ["Hg", "2a", 0, 0, 0], ["Pd", "2b", 0, 0, 0.5], ["Cl", "4e", 0, 0, 0.2203], ["Cl", "8h", 0.2789, 0.2789, 0]], "relaxed_in": "r²SCAN+rVV10", "starting_structure": "a guess, made by putting other elements into another crystal's structure, with its cell estimated from like compounds, by learned potentials and a fit to DFT's volumes"}, "values": {"r²SCAN_gap_without_the_coupling_eV": 1.23, "r²SCAN_gap_with_the_coupling_eV": 1.21, "valence_top_at": "near k = (0, 0, 0.28)", "conduction_bottom_at": "zone-boundary point k = (0.5, 0.5, 0.5)", "valence_spin_splitting_meV": 0, "valence_spin_splitting_coefficient_α_eV_Å": 0, "conduction_spin_splitting_meV": 0, "conduction_spin_splitting_coefficient_α_eV_Å": 0}, "ground_state": {"method": "r²SCAN+rVV10", "program": "dft", "energy_above_hull_meV_per_atom": 0, "magnetic_order": "none"}, "notes_on_the_results": {"notes": ["Without the coupling, neither edge is a threefold level that lies clear of the other bands, so no split-off energy is given."]}, "run_times": {"this_property": ["r²SCAN single point, 2 runs (10 atoms): 18 s (5×5×5 k-mesh) and 20 s (3×3×3 k-mesh) on 4 vCPUs (Intel Xeon).", "r²SCAN single point with band energies, 3 runs (10 atoms, 3×3×3 k-mesh): from 24 s (bands at 44 k-points) to 37 s (bands at 29 k-points) on 4 vCPUs (Intel Xeon), summing to 86 s.", "r²SCAN+SOC single point with band energies (10 atoms, 3×3×3 k-mesh, with a search for the band edges over many further k-points): 4.8 min on 16 vCPUs (Intel Xeon).", "Together these used 85 vCPU-minutes."]}}